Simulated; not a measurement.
{"formula": "Hf2VS4", "space_group": "C2/m", "property": "altermagnetism and spin splitting", "method": {"name": "r²SCAN", "program": "dft", "known_error": "Its classing of a given order agreed with a second analysis for all 137 antiferromagnets in our tests, so it is as sure as the calculated order and structure."}, "notes": ["The values leave out spin–orbit coupling.", "The remaining notes are on the crystal's structure and ground state.", "Without a U, r²SCAN can turn an insulating sulfide or selenide with moments into a metal, as r²SCAN did GaV₄S₈ in our tests, though most such metals had no gap in HSE06 either.", "r²SCAN can give a metal moments that are too large, or that the real one lacks, and can choose the wrong order."], "structure": {"cell": {"a": 13.562, "b": 3.501, "c": 6.182, "beta": 117.24}, "sites": [["Hf", "4i", 0.2569, 0, 0.2451], ["V", "2a", 0, 0, 0], ["S", "4i", 0.1181, 0, 0.7935], ["S", "4i", 0.3759, 0, 0.7138]], "relaxed_in": "r²SCAN", "starting_structure": "a calculated one from the Alexandria database"}, "values": {"is_altermagnet": false, "largest_spin_moment_within_a_sphere_μB": 2.06}, "ground_state": {"method": "r²SCAN", "program": "dft", "energy_above_hull_meV_per_atom": 23, "magnetic_order": "antiferromagnetic"}, "notes_on_the_results": {"notes": ["In the calculated order, spins are opposed in all of the V–V pairs at 3.50 Å. The real crystal's pattern can be another.", "It isn't an altermagnet, since a translation takes one spin's atoms to the other's, which makes the two spins' bands the same at every k-point. None of the orders that were searched is one."]}}